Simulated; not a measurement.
{"formula": "La4N2Se2S", "space_group": "C2/m", "property": "elastic stiffness", "method": {"name": "r²SCAN, from the stresses under strains of about 1% with the atoms relaxed, at 0 K", "program": "dft", "known_error": "In our tests of r²SCAN on semiconductors and insulators without moments, the bulk modulus was typically 6% from the measured one (167 crystals), and the shear modulus 4%, mostly too high (57)."}, "notes": ["The constants are the independent ones, in Voigt's notation, with x along a and y in the plane of a and b.", "The first three moduli are a polycrystal's, as Hill's means of Reuss's and Voigt's bounds, and they give the sound speeds and the Debye temperature. The hydrostatic bulk modulus is a single crystal's, in the limit of zero pressure. The minimum conductivity is Cahill's estimate of what vibrations alone would carry in the same solid fully disordered, at high temperature, and isn't the crystal's.", "An elastically stable crystal can still have unstable vibrations.", "The remaining notes are on the crystal's structure and ground state.", "The gap in r²SCAN is typically 20 to 30% too narrow, by our tests."], "caution": "Some of these results are doubtful; see the notes after them.", "values": {"bulk_modulus_GPa": 57.3, "shear_modulus_GPa": 26.1, "young_modulus_GPa": 67.9, "poisson_ratio": 0.3, "elastically_stable": true, "elastic_constants_GPa": {"C11": 101, "C12": 34.8, "C13": 22.0, "C22": 119, "C23": 37.3, "C33": 112, "C44": 14.6, "C55": 13.4, "C66": 43.0, "C15": -1.0, "C25": -8.3, "C35": 3.2, "C46": -3.1}, "density_g_per_cm3": 5.79, "hydrostatic_bulk_modulus_GPa": 56.8, "bulk_modulus_bounds_GPa": [56.8, 57.8], "shear_modulus_bounds_GPa": [22.1, 30.0], "universal_anisotropy_index": 1.8, "bulk_over_shear_modulus": 2.2, "young_moduli_along_x_y_z_GPa": [89.2, 93.1, 96.1], "linear_compressibilities_along_x_y_z_per_TPa": [7.07, 4.58, 5.98], "longitudinal_sound_speed_km_per_s": 3.99, "transverse_sound_speed_km_per_s": 2.12, "mean_sound_speed_km_per_s": 2.37, "debye_temperature_K": 243, "minimum_lattice_thermal_conductivity_W_per_m_K": 0.54}, "structure": {"cell": {"a": 15.572, "b": 4.08, "c": 7.435, "beta": 109.98}, "sites": [["La", "4i", 0.2131, 0, 0.1705], ["La", "4i", 0.4632, 0, 0.2432], ["N", "4i", 0.3277, 0, 0.0183], ["Se", "4i", 0.1275, 0, 0.5377], ["S", "2a", 0, 0, 0]], "relaxed_in": "r²SCAN", "starting_structure": "a calculated one from the Alexandria database"}, "ground_state": {"method": "r²SCAN", "program": "dft", "energy_above_hull_meV_per_atom": 21, "magnetic_order": "none"}, "notes_on_the_results": {"notes": ["The crystal is so anisotropic that its polycrystal's shear modulus, and what follows from that, is only a rough guide."]}, "run_times": {"this_property": ["r²SCAN relaxation in a fixed cell for the elastic constants, 9 runs (9 atoms, 80 k-points): from 3 s (1 step) to 26 s (6 steps) on 16 vCPUs, summing to 2.2 min."]}}